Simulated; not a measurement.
{"formula": "Hf2Pd2Ga3", "space_group": "C2/m", "property": "orbital make-up of the electronic states", "method": {"name": "r²SCAN, with Löwdin's projections of the states", "program": "our DFT code", "known_error": "In our tests on 61 crystals, our DFT code and VASP agreed within 0.05 eV on a centre and 1 point on a share nine times in ten, but another choice of orbitals often changes a share by 10 to 60% of itself, and typically moves a centre by 0.1 eV, or by 0.3 for an early metal's d and 0.7 for a metal's p."}, "notes": ["Our DFT code projects the states on free atoms' orbitals, made orthogonal by Löwdin's method, and our own script averages over energy, so counts and shares are approximate.", "A shell's centre is the mean energy of the middle 80% of its filled states, over all its element's atoms, and its marks are the means around their 10% and 90% points. Its count includes its share of the bonds, so a formally empty shell has one too.", "Energies are from the Fermi level, and states are counted down to −12 eV, or −17 for Hf 5d, Ga 4s and Ga 4p. A shell may have gaps between its marks, so its centre is a mean and needn't be a level. Weight in a distant band can pull a mark far out, and the centre too.", "Densities of states are of both spins, and are converged to about 5%, except beside narrow peaks and in dips. Those at the Fermi level are averaged over about 0.1 eV, so beside a steep edge they take in its tail.", "The rest of the states lies in shells that aren't named, such as most elements' outer s, or in no orbital, as between the atoms. Most metals' empty p shells aren't projected on, so their neighbours' counts and shares take in part of that weight.", "These states are calculated without spin–orbit coupling, which would split Hf 5d."], "values": {"filled_shells": {"Hf 5d": {"electrons_per_atom": 2.9, "centre_eV": -2.46, "lower_mark_eV": -6.4, "upper_mark_eV": -0.5}, "Pd 4d": {"electrons_per_atom": 9.2, "centre_eV": -3.82, "lower_mark_eV": -5.3, "upper_mark_eV": -2.1}, "Ga 4s": {"electrons_per_atom": 1.0, "centre_eV": -7.51, "lower_mark_eV": -10.5, "upper_mark_eV": -2.6}, "Ga 4p": {"electrons_per_atom": 2.4, "centre_eV": -3.8, "lower_mark_eV": -8.3, "upper_mark_eV": -0.8}}, "states_at_the_fermi_level_per_eV_per_atom": 0.33, "mean_states_per_eV_per_atom_in_ranges_from_the_fermi_level": {"−1.5 to 0 eV": 0.48, "−0.3 to 0 eV": 0.3, "0 to 0.3 eV": 0.35, "0 to 1.5 eV": 0.49}, "shares_at_the_fermi_level_percent": {"Hf 5d": 51, "Ga 4p": 25, "Pd 4d": 14, "Ga 4s": 3, "the rest": 7}, "states_at_the_fermi_level_per_eV_per_atom_of_its_element": {"Hf 5d": 0.58, "Pd 4d": 0.17, "Ga 4s": 0.02, "Ga 4p": 0.19}}, "structure": {"cell": {"a": 9.738, "b": 3.926, "c": 6.694, "beta": 114.3}, "sites": [["Hf", "4i", 0.364, 0, 0.2306], ["Pd", "4i", 0.1142, 0, 0.4272], ["Ga", "2a", 0, 0, 0], ["Ga", "4i", 0.3418, 0, 0.7895]], "relaxed_in": "r²SCAN", "starting_structure": "a calculated one from the Alexandria database"}, "ground_state": {"method": "r²SCAN", "program": "our DFT code", "energy_above_hull_meV_per_atom": 77, "magnetic_order": "none"}, "notes_on_the_results": {"notes": ["Within 1.5 eV of the Fermi level the density of states, per eV and atom and averaged over about 0.1 eV, is highest (0.80) at +1.30 eV. Within 1.5 eV of the Fermi level it is lowest (0.30) at −0.15 eV."]}, "run_times": {"this_property": ["Our DFT code, r²SCAN single point with density of states (7 atoms, 600 k-points, 3,564-point k-mesh for the density of states): 47 s on 16 vCPUs (Intel Xeon)."]}}